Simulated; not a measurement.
{"formula": "Mg2SiSe4", "space_group": "I-42m", "property": "effective masses", "method": {"name": "r²SCAN+rVV10 without spin–orbit coupling or phonons, as the bare bands' conductivity masses, averaged over each edge's carriers at 300 K", "program": "The DFT code and BoltzTraP2 26.3.1", "known_error": "In our tests against HSE06 with spin–orbit coupling, r²SCAN's mean masses were 8% off for the electrons of 12 semiconductors and 13% off for the holes of nine, which were mostly too light."}, "notes": ["A carrier's mass is the harmonic mean over directions.", "The distance to the next band is the least at one k-point, among the states within 0.1 eV of the edge.", "Coordinates of k are in the reciprocal axes of the conventional cell.", "The remaining notes are on the crystal's structure and ground state.", "The gap in r²SCAN+rVV10 is typically 20 to 30% too narrow, by our tests."], "caution": "Some of these results are doubtful; see the notes after them.", "values": {"electron_mass_mₑ": 0.92, "electron_masses_by_direction_mₑ": {"in the ab plane": 1.2, "along c": 0.62}, "electron_density_of_states_mass_mₑ": 0.98, "effective_density_of_conduction_states_at_300_K_per_cm3": 2.5e+19, "conduction_bottom_at": "zone-boundary point k = (0, 0, 1)", "distance_to_the_next_conduction_band_eV": 0.18, "hole_mass_mₑ": 1.5, "hole_masses_by_direction_mₑ": {"in the ab plane": 1.3, "along c": 2.3}, "hole_density_of_states_mass_mₑ": 4.6, "effective_density_of_valence_states_at_300_K_per_cm3": 2.4e+20, "valence_top_at": "zone-boundary point k = (0.5, 0.5, 0)", "distance_to_the_next_valence_band_eV": 0.35}, "structure": {"cell": {"a": 6.131, "c": 9.887}, "sites": [["Mg", "4d", 0, 0.5, 0.25], ["Si", "2a", 0, 0, 0], ["Se", "8i", 0.2298, 0.2298, 0.1111]], "relaxed_in": "r²SCAN+rVV10", "starting_structure": "a calculated one from the Alexandria database"}, "ground_state": {"method": "r²SCAN+rVV10", "program": "dft", "energy_above_hull_meV_per_atom": 53, "magnetic_order": "none"}, "notes_on_the_results": {"notes": ["HSE06 puts the conduction bottom at Γ, so the electrons' masses may differ from these.", "The remaining notes are on the crystal's structure and ground state.", "The crystal lies 53 meV per atom above another structure of this formula, one from the Materials Project in space group Pnma."]}, "run_times": {"this_property": ["r²SCAN+rVV10 single point with band energies, 2 runs (7 atoms, 75 k-points): 10 s (bands at 15 k-points) and 12 s (bands at 40 k-points) on 4 vCPUs (AMD EPYC).", "r²SCAN+rVV10 single point with band energies, 4 runs (7 atoms, 75 k-points): from 13 s (bands at 244 k-points) to 21 s (bands at 320 k-points) on 16 vCPUs (AMD EPYC), summing to 62 s.", "BoltzTraP2, band interpolation and Boltzmann transport (7 atoms, 5 bands, 509 irreducible k-points): 16 s on 4 vCPUs (Intel Xeon).", "Together these used 19 vCPU-minutes."]}}